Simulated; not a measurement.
{"formula": "TaCrAl", "space_group": "Imma", "property": "altermagnetism and spin splitting", "method": {"name": "r²SCAN", "program": "dft", "known_error": "Its classing of a given order agreed with a second analysis for all 137 antiferromagnets in our tests, so it is as sure as the calculated order and structure."}, "notes": ["The values leave out spin–orbit coupling.", "The remaining notes are on the crystal's structure and ground state.", "r²SCAN puts the magnetic metals Cr, Fe and Co too low in energy beside many of their compounds, so one that has been made can seem unstable, most of all where that element is among its competing phases.", "r²SCAN can give a metal moments that are too large, or that the real one lacks, and can choose the wrong order."], "structure": {"cell": {"a": 4.925, "b": 5.121, "c": 7.165}, "sites": [["Ta", "4e", 0, 0.25, 0.6316], ["Cr", "4c", 0.25, 0.25, 0.25], ["Al", "4a", 0, 0, 0]], "relaxed_in": "r²SCAN", "starting_structure": "a calculated one from the Alexandria database"}, "values": {"is_altermagnet": false, "largest_spin_moment_within_a_sphere_μB": 2.22, "best_other_order_less_best_altermagnet_meV_per_magnetic_atom": -95}, "ground_state": {"method": "r²SCAN", "program": "dft", "energy_above_hull_meV_per_atom": 57, "magnetic_order": "antiferromagnetic"}, "notes_on_the_results": {"notes": ["In the calculated order, spins are opposed in all of the Cr–Cr pairs at 2.46 Å. The real crystal's pattern can be another.", "It isn't an altermagnet, since a translation takes one spin's atoms to the other's, which makes the two spins' bands the same at every k-point. Of the orders that were searched, the best altermagnet lies 95 meV per Cr higher. That compares the best order of each sort on the structure and k-points of the search's rougher runs, and so leaves out what each gains by relaxing."]}}